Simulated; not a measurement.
{"material": "amorphous SiO₂/largely crystalline HfO₂ with an oxide layer of 50% In and 50% Na", "family": "dipole layers between amorphous silica and largely crystalline hafnia", "design": {"dopant": "Na", "codopant": "In", "share": 50}, "added_cations_1e14_per_cm2": {"In": 3.63, "Na": 3.63}, "method": "Learned potentials made this structure. NEP89 quenched the two films, and PET-MAD relaxed them, and then, with every mass set to 25 u, melted the middle of the stack at 5000 K, held it at 3200 K for 4.5 ps, cooled it to 1400 K in 9 ps and then to 100 K, and relaxed it. r²SCAN at 500 eV (PAW, Γ point, dipole correction) then relaxed it for up to 12 steps, towards 0.12 eV/Å. Atoms tagged 0 stayed where the potentials put them, and those tagged 2 moved as one body. The undoped stacks' and crystalline oxides' values were calculated beforehand in the DFT code, with the same PAW files. A threshold shift is the vacuum step of a blank, which is the same stack with a layer of HfO₂, less this stack's.", "check_against_measurements": "This method missed its check: for six elements, differences between mean shifts were 0.32 V off, where 0.25 was allowed and predicting no change gives 0.44. That supports a large change's direction, and not its size. The other quantities are unchecked. No measured shift was compared for In. No measured shift was compared for Na.", "limits": "There is no silicon channel, gate metal or fixed charge, and the layer was put at the interface by hand. The potentials have no explicit long-range electrostatics. PET-MAD's energies favour large dipoles more than r²SCAN's do, so it probably exaggerates differences between layers. The slab's free faces can set its gap. The melt's height is fixed by an assumed volume for each oxide, which the added thickness mostly repeats.", "note": "This is one small glass. Its step scatters from glass to glass by 0.6 to 1.2 V, depending on the layer, so only the mean of many is a prediction. A state's shares are as the DFT code divides it among the atoms, and another division would give other shares.", "zero_of_the_shifts": "The blank only adds HfO₂ to HfO₂, which should shift nothing, yet its vacuum step lies 0.26 ± 0.05 V from that of the stack with no layer, for an unknown cause. So the zero of these shifts is unsure by about that much, and those from the blank were mostly more negative than the measured ones.", "threshold_shift_of_all_cells_V": {"mean": -0.918, "standard_error": 0.085, "cells": 128, "mean_from_the_stack_with_no_layer": -0.653}, "r2SCAN": {"vacuum_step_hafnia_less_silica_eV": -0.041, "slab_gap_eV": 3.616, "highest_filled_state_shares": {"Si": 0.01, "O": 0.95, "Hf": 0.02, "Na": 0.0, "In": 0.01}, "lowest_empty_state_shares": {"Si": 0.05, "O": 0.58, "Hf": 0.07, "Na": 0.04, "In": 0.26}, "threshold_shift_V": -1.438, "largest_force_left_eV_per_angstrom": 0.102, "dopants": {"In": {"effective_coordination_number": 4.34, "oxygen_bond_angstrom": 2.081, "share_of_its_oxygens_on_Si": 0.44, "share_of_its_oxygens_on_Hf": 0.56}, "Na": {"effective_coordination_number": 4.22, "oxygen_bond_angstrom": 2.378, "share_of_its_oxygens_on_Si": 0.61, "share_of_its_oxygens_on_Hf": 0.56}}, "Si_O_Si_bridges": 41, "oxygens_on_one_Si": 14, "O_O_bonds": 0}, "structure_from_the_learned_potentials": {"cell_angstrom": [10.5, 10.5, 29.0], "elements": "Si O Si O O O O O O Si O O Si O O O Si O O O Si O O O Si O O O O O Si O Si Si Si Si Si Si O O O O O Si Si O O O Si O O Si O Si Si O O Si O Si O O O O Si O O O O O Si O O Hf O O O O O O O O Hf Hf O Hf O O Hf O O O O O O O O O Hf Hf Hf Hf Hf Hf Hf O Hf O O O O O Hf Hf Hf Hf O O O Hf O O O Hf O O O Hf O O O O O Hf Hf O O O O Hf O Hf O O O Na O In O Na O In Na In O In O O O Na", "tags": "0010100110000100011111110000010100001110001101101101011001100100011011102112212211121121212121122212121112211112112122112222112222121221121212211111111111111111", "positions_angstrom": [[4.132, 8.754, 6.105], [2.688, 8.373, 5.403], [1.0, 0.794, 12.158], [7.721, 10.191, 6.466], [9.826, 9.133, 14.475], [3.812, 10.216, 6.713], [1.936, 1.716, 6.223], [3.857, 2.998, 10.325], [6.711, 9.643, 10.94], [5.612, 3.394, 6.817], [0.353, 2.418, 8.313], [10.269, 0.332, 6.819], [8.254, 7.881, 8.64], [9.446, 2.931, 10.462], [8.756, 3.938, 8.075], [3.432, 5.638, 8.523], [9.342, 2.672, 8.906], [1.927, 1.033, 10.834], [4.989, 9.62, 12.971], [6.467, 3.192, 10.916], [4.585, 6.617, 11.049], [5.183, 5.306, 10.316], [8.347, 3.214, 12.776], [1.417, 6.53, 10.224], [0.407, 1.832, 6.775], [3.043, 1.366, 8.492], [9.001, 9.326, 8.623], [4.945, 4.82, 6.393], [0.233, 7.231, 5.724], [10.33, 10.15, 11.924], [9.237, 6.753, 6.163], [3.795, 7.624, 9.974], [8.638, 3.799, 6.448], [2.546, 6.866, 9.148], [3.883, 5.871, 6.968], [1.753, 7.31, 6.25], [9.84, 8.878, 12.91], [6.781, 2.822, 12.472], [4.502, 0.527, 10.731], [9.83, 2.774, 5.947], [2.514, 5.866, 6.073], [5.71, 3.415, 8.421], [2.972, 2.605, 14.369], [2.49, 1.102, 14.715], [7.04, 8.724, 6.247], [5.908, 3.537, 13.595], [1.946, 0.266, 13.374], [8.46, 1.379, 8.428], [5.276, 3.744, 9.969], [0.253, 2.133, 12.603], [4.424, 7.41, 6.993], [2.638, 6.935, 15.56], [5.634, 8.903, 5.443], [7.216, 8.176, 11.381], [9.771, 3.279, 12.01], [9.16, 6.843, 7.786], [8.917, 5.226, 5.735], [3.338, 1.471, 10.097], [8.06, 7.465, 10.162], [3.354, 1.25, 6.924], [6.888, 8.104, 7.768], [8.315, 8.312, 12.578], [7.098, 3.296, 6.151], [4.581, 2.198, 6.412], [8.854, 0.055, 7.578], [3.892, 0.413, 15.221], [6.478, 1.214, 12.539], [1.863, 7.658, 7.87], [5.93, 7.268, 11.727], [3.437, 6.296, 12.129], [5.628, 0.021, 11.819], [8.114, 7.74, 5.5], [9.207, 1.558, 23.543], [6.767, 1.336, 18.216], [8.069, 5.111, 19.841], [6.398, 1.556, 23.593], [9.208, 5.061, 23.54], [1.971, 8.218, 16.308], [1.468, 3.307, 21.781], [3.963, 8.557, 23.544], [8.082, 8.66, 19.868], [2.81, 4.929, 19.824], [1.641, 8.704, 18.218], [0.002, 10.305, 23.17], [8.253, 10.414, 17.76], [4.01, 3.267, 19.466], [3.958, 1.563, 23.539], [2.778, 3.158, 17.847], [7.835, 1.558, 22.07], [2.806, 1.523, 19.978], [3.999, 6.806, 21.584], [5.754, 9.928, 18.463], [9.214, 8.559, 23.543], [1.258, 1.103, 15.774], [0.059, 1.661, 19.287], [3.955, 5.061, 23.544], [6.397, 5.056, 23.594], [3.993, 3.314, 21.584], [7.023, 5.324, 18.06], [5.252, 6.807, 23.17], [7.125, 8.519, 17.914], [2.587, 5.059, 22.068], [9.424, 3.295, 19.516], [9.728, 6.822, 19.513], [1.639, 4.911, 18.098], [6.718, 3.308, 21.78], [0.005, 6.808, 23.165], [1.748, 6.382, 14.289], [8.56, 6.958, 17.88], [8.084, 1.499, 19.956], [5.996, 1.957, 16.564], [9.244, 3.306, 21.586], [1.428, 6.083, 12.353], [8.924, 3.474, 16.201], [7.835, 5.058, 22.069], [4.073, 10.411, 19.502], [9.247, 10.306, 21.586], [1.148, 5.058, 23.591], [0.073, 3.764, 17.259], [9.464, 10.312, 19.465], [1.148, 1.556, 23.597], [6.404, 8.559, 23.595], [6.721, 10.307, 21.778], [5.248, 3.308, 23.168], [5.93, 6.965, 18.13], [2.916, 10.36, 17.904], [6.723, 6.809, 21.783], [5.255, 10.306, 23.168], [1.471, 10.308, 21.781], [3.998, 10.304, 21.587], [0.158, 8.668, 19.764], [9.248, 6.809, 21.584], [7.675, 5.005, 16.123], [2.59, 8.559, 22.07], [2.584, 1.558, 22.07], [0.108, 4.891, 19.639], [5.461, 4.29, 18.635], [1.474, 6.809, 21.776], [0.91, 6.799, 18.304], [10.498, 3.306, 23.17], [6.84, 8.753, 15.933], [7.84, 8.558, 22.071], [1.155, 8.556, 23.593], [2.987, 8.64, 19.823], [8.839, 1.744, 15.409], [0.309, 8.588, 10.058], [2.776, 5.747, 16.674], [9.824, 0.063, 15.9], [8.058, 3.125, 17.967], [2.993, 8.596, 13.048], [4.02, 7.502, 14.913], [5.089, 9.223, 15.052], [8.019, 7.058, 14.991], [4.901, 2.489, 15.005], [5.302, 1.655, 19.524], [1.598, 1.474, 17.871], [0.238, 10.11, 17.725], [0.039, 4.662, 12.241], [0.406, 7.786, 12.379], [4.227, 6.671, 19.418]]}, "structure_after_r2SCAN": {"cell_angstrom": [10.5, 10.5, 29.0], "elements": "Si O Si O O O O O O Si O O Si O O O Si O O O Si O O O Si O O O O O Si O Si Si Si Si Si Si O O O O O Si Si O O O Si O O Si O Si Si O O Si O Si O O O O Si O O O O O Si O O Hf O O O O O O O O Hf Hf O Hf O O Hf O O O O O O O O O Hf Hf Hf Hf Hf Hf Hf O Hf O O O O O Hf Hf Hf Hf O O O Hf O O O Hf O O O Hf O O O O O Hf Hf O O O O Hf O Hf O O O Na O In O Na O In Na In O In O O O Na", "tags": "0010100110000100011111110000010100001110001101101101011001100100011011102112212211121121212121122212121112211112112122112222112222121221121212211111111111111111", "positions_angstrom": [[4.132, 8.754, 6.105], [2.688, 8.373, 5.403], [0.944, 0.884, 12.08], [7.721, 10.191, 6.466], [9.804, 9.268, 14.362], [3.812, 10.216, 6.713], [1.936, 1.716, 6.223], [3.83, 3.083, 10.293], [6.658, 9.663, 10.846], [5.612, 3.394, 6.817], [0.353, 2.418, 8.313], [10.269, 0.332, 6.819], [8.254, 7.881, 8.64], [9.422, 2.954, 10.453], [8.756, 3.938, 8.075], [3.432, 5.638, 8.523], [9.342, 2.672, 8.906], [1.887, 1.145, 10.776], [4.956, 9.709, 12.886], [6.472, 3.211, 10.857], [4.57, 6.623, 11.053], [5.216, 5.355, 10.284], [8.29, 3.318, 12.752], [1.39, 6.547, 10.191], [0.407, 1.832, 6.775], [3.043, 1.366, 8.492], [9.001, 9.326, 8.623], [4.945, 4.82, 6.393], [0.233, 7.231, 5.724], [10.29, 10.24, 11.8], [9.237, 6.753, 6.163], [3.778, 7.635, 9.974], [8.638, 3.799, 6.448], [2.546, 6.866, 9.148], [3.883, 5.871, 6.968], [1.753, 7.31, 6.25], [9.819, 8.975, 12.806], [6.747, 2.858, 12.423], [4.494, 0.618, 10.688], [9.83, 2.774, 5.947], [2.514, 5.866, 6.073], [5.71, 3.415, 8.421], [2.818, 2.761, 14.2], [2.39, 1.247, 14.586], [7.04, 8.724, 6.247], [5.786, 3.58, 13.453], [1.899, 0.341, 13.271], [8.46, 1.379, 8.428], [5.275, 3.786, 9.954], [0.198, 2.203, 12.578], [4.424, 7.41, 6.993], [2.565, 7.131, 15.45], [5.634, 8.903, 5.443], [7.168, 8.214, 11.341], [9.715, 3.35, 11.996], [9.16, 6.843, 7.786], [8.917, 5.226, 5.735], [3.321, 1.554, 10.082], [8.001, 7.453, 10.143], [3.354, 1.25, 6.924], [6.888, 8.104, 7.768], [8.293, 8.399, 12.5], [7.098, 3.296, 6.151], [4.581, 2.198, 6.412], [8.854, 0.055, 7.578], [3.813, 0.617, 15.096], [6.541, 1.239, 12.445], [1.863, 7.658, 7.87], [5.89, 7.317, 11.733], [3.401, 6.26, 12.091], [5.63, 0.087, 11.747], [8.114, 7.74, 5.5], [9.116, 1.761, 23.348], [6.683, 1.544, 18.045], [7.976, 5.32, 19.628], [6.307, 1.759, 23.398], [9.117, 5.263, 23.345], [1.856, 8.419, 16.133], [1.377, 3.51, 21.586], [3.872, 8.76, 23.349], [7.985, 8.869, 19.671], [2.712, 5.118, 19.632], [1.545, 8.887, 18.055], [-0.089, 10.508, 22.974], [8.174, 10.623, 17.57], [3.931, 3.469, 19.273], [3.867, 1.766, 23.344], [2.715, 3.356, 17.632], [7.744, 1.76, 21.875], [2.711, 1.725, 19.772], [3.908, 7.009, 21.389], [5.662, 10.133, 18.264], [9.122, 8.762, 23.348], [1.141, 1.253, 15.614], [-0.039, 1.869, 19.103], [3.864, 5.263, 23.349], [6.306, 5.259, 23.399], [3.902, 3.517, 21.389], [6.933, 5.522, 17.842], [5.161, 7.01, 22.974], [7.033, 8.719, 17.745], [2.495, 5.261, 21.873], [9.321, 3.5, 19.331], [9.625, 7.012, 19.32], [1.543, 5.105, 17.931], [6.627, 3.51, 21.585], [-0.086, 7.01, 22.97], [1.661, 6.498, 14.22], [8.474, 7.171, 17.671], [7.989, 1.699, 19.762], [5.898, 2.202, 16.415], [9.153, 3.509, 21.391], [1.377, 6.139, 12.31], [8.846, 3.651, 16.006], [7.744, 5.26, 21.874], [3.985, 10.608, 19.31], [9.156, 10.509, 21.39], [1.057, 5.261, 23.396], [-0.009, 3.961, 17.059], [9.376, 10.505, 19.289], [1.056, 1.759, 23.402], [6.313, 8.762, 23.4], [6.63, 10.509, 21.582], [5.156, 3.51, 22.972], [5.842, 7.168, 17.923], [2.825, 10.55, 17.718], [6.632, 7.012, 21.588], [5.164, 10.508, 22.973], [1.38, 10.511, 21.586], [3.906, 10.507, 21.392], [0.067, 8.852, 19.594], [9.156, 7.012, 21.388], [7.618, 5.197, 15.917], [2.499, 8.761, 21.875], [2.493, 1.761, 21.875], [0.017, 5.085, 19.457], [5.38, 4.502, 18.456], [1.383, 7.012, 21.58], [0.782, 6.987, 18.095], [10.407, 3.509, 22.975], [6.807, 8.976, 15.753], [7.748, 8.76, 21.876], [1.063, 8.759, 23.398], [2.909, 8.828, 19.626], [8.738, 1.912, 15.234], [0.369, 8.668, 10.0], [2.748, 5.976, 16.58], [9.684, 0.228, 15.771], [7.972, 3.325, 17.77], [2.943, 8.721, 12.914], [3.929, 7.7, 14.774], [5.01, 9.414, 14.967], [8.098, 7.282, 14.95], [4.708, 2.744, 14.943], [5.207, 1.853, 19.332], [1.512, 1.674, 17.698], [0.151, 10.297, 17.573], [-0.026, 4.741, 12.21], [0.389, 7.883, 12.273], [4.139, 6.852, 19.215]]}, "run_times": ["melt and quench of 2 cells with the learned potential PET-MAD, 64 runs (160 atoms): 1,886 to 6,805 s each on 4 vCPUs (AMD EPYC, Intel Xeon).", "r²SCAN relaxation, 128 runs (160 atoms): 115 to 591 s each on 16 vCPUs (AMD EPYC, Intel Xeon).", "HSE06 single point, 4 runs (160 atoms): 429 to 851 s each on 16 vCPUs (AMD EPYC, Intel Xeon)."]}